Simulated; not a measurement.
{"formula": "Cs2TcICl5", "space_group": "I4mm", "property": "altermagnetism and spin splitting", "method": {"name": "r²SCAN+rVV10", "program": "dft", "known_error": "Its classing of a given order agreed with a second analysis for all 137 antiferromagnets in our tests, so it is as sure as the calculated order and structure."}, "notes": ["In the calculated order, spins are opposed in all of the Tc–Tc pairs at 7.30 Å and in none at 7.56 Å. The real crystal's pattern can be another.", "The values leave out spin–orbit coupling.", "The remaining notes are on the crystal's structure and ground state.", "Without a U, the gap in r²SCAN+rVV10 of a compound with moments on an open d shell can be several times too narrow.", "With spin–orbit coupling a gap in r²SCAN+rVV10 is usually too narrow, so it needn't be nearer the real one than the gap without.", "r²SCAN+rVV10 can choose the wrong magnetic order, or give one to a crystal that really has none."], "values": {"is_altermagnet": false, "largest_spin_moment_within_a_sphere_μB": 2.08}, "structure": {"cell": {"a": 7.563, "c": 9.93}, "sites": [["Cs", "4b", 0, 0.5, 0], ["Tc", "2a", 0, 0, 0.2494], ["I", "2a", 0, 0, 0.9758], ["Cl", "2a", 0, 0, 0.4894], ["Cl", "8c", 0.2216, 0.2216, 0.2481]], "relaxed_in": "r²SCAN+rVV10", "starting_structure": "a calculated one from the Alexandria database"}, "ground_state": {"method": "r²SCAN+rVV10", "program": "dft", "energy_above_hull_meV_per_atom": 18, "magnetic_order": "antiferromagnetic"}, "notes_on_the_results": {"notes": ["It isn't an altermagnet, since a translation takes one spin's atoms to the other's, which makes the two spins' bands the same at every k-point. None of the orders that were searched is one."]}}